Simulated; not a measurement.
{"formula": "TmFeO3", "space_group": "Pnma", "property": "the electronic and static permittivities, Born charges and optical vibrations at Γ", "method": {"name": "the dielectric response, starting from the crystal as relaxed in HSEsol", "program": "our DFT code", "run_in": "HSEsol", "as_run": ["Our DFT code calculated the response to a field and the vibrations at Γ by perturbation theory in HSEsol, for the relaxed crystal, in its magnetic order. The force constants come from a coarser k-mesh than usual, on which soft polar vibrations come out too soft."], "by_quantity": ["birefringence: HSEsol, of the electrons alone, at long wavelengths; in size", "refractive index: HSEsol, of the electrons alone, at long wavelengths"], "in_general": "Perturbation theory gives the electronic permittivity and, except in most magnets, the Born charges. Where it can't take the ground state's functional, another stands in. Harmonic vibrations give the ions' part. Against measurements, r²SCAN's electronic permittivity was typically 5% off (HSE06's 2%), at worst 31% high or 66% low, and the top frequency 3%. Across 120 crystals, r²SCAN's static permittivity was typically 4% off below 20, and 21% above. Our DFT code gives the electrons' response and force constants. A repeat uses VASP. Our own scripts take slopes where runs give only forces or Berry phases, impose symmetry and sum rules, find the modes, and apply Gonze and Lee's formulas.", "caveats": ["Our PAW files hold the 4f electrons of Tm in the core, as those of a trivalent ion, so its 4f moments and levels are left out unless a method treats that shell by name."]}, "caution": "Some of these results are doubtful; see the notes after them.", "structure": {"cell": {"a": 5.505, "b": 7.488, "c": 5.158}, "sites": [["Tm", "4c", 0.0725, 0.25, 0.4783], ["Fe", "4a", 0, 0, 0], ["O", "4c", 0.4546, 0.25, 0.6209], ["O", "8d", 0.1937, 0.5618, 0.6902]], "relaxed_in": "HSEsol", "starting_structure": "a measured one from the Crystallography Open Database"}, "values": {"electronic_permittivity": 5.01, "static_permittivity": 24.4, "refractive_index": 2.238, "birefringence": 0.06, "lowest_optical_vibration_at_Γ_in_cm⁻¹": 74, "highest_vibration_at_Γ_without_the_longitudinal_shift_in_cm⁻¹": 686, "highest_vibration_at_Γ_with_the_longitudinal_shift_in_cm⁻¹": 687}, "notes_on_the_results": {"notes": ["Our DFT code calculated the response to a field and the vibrations at Γ by perturbation theory in HSEsol, for the relaxed crystal, in its magnetic order. The force constants come from a coarser k-mesh than usual, on which soft polar vibrations come out too soft.", "Electronic permittivity ε∞, with the ions held: 5.15 along a, 4.88 along b and 5.01 along c, with a mean of 5.01. Well below the gap and above the vibrations, the mean gives a refractive index of 2.238, and the birefringence is 0.060.", "Born charges in e, as means over directions: Tm +3.77, Fe +4.00, O1 −2.60 (principal values −3.15, −2.74 and −1.90), O2 −2.59 (principal values −3.33, −2.33 and −2.10).", "Static permittivity, with the ions free and the cell held: 21.9 along a, 27.4 along b and 23.8 along c, with a mean of 24.4. Of the 19.4 that the ions add to the mean, 3.89 comes from the vibration at 150 cm⁻¹ (kinetic energy 58% O, 26% Tm and 16% Fe), 2.67 from that at 330 cm⁻¹ (52% Fe and 47% O) and 2.38 from that at 260 cm⁻¹ (71% Fe and 27% O). The lowest vibration that adds 0.1 or more is at 116 cm⁻¹ (81% Tm and 17% Fe), and adds 0.10. The polar vibrations' mean frequency, weighted by what each adds and taken over inverse squares, is 222 cm⁻¹.", "Optical vibrations at Γ, without the longitudinal shift, run from 74 to 686 cm⁻¹, and number 57. The lowest one's kinetic energy is 77% Tm and 14% O, and the highest one's 100% O. With the field that a long polar wave brings, the highest frequency in any direction is 687 cm⁻¹, and that vibration's kinetic energy is 81% O and 15% Fe."]}, "run_times": {"this_calculation": ["Our DFT code, HSEsol DFPT Γ-point phonons with their ground state (20 atoms, 24 k-points, spin-polarised): 32 min on 32 vCPUs (AMD EPYC).", "Our DFT code, HSEsol single point (20 atoms, 24 k-points, spin-polarised): 2.6 min on 16 vCPUs (Intel Xeon).", "Our DFT code, HSEsol DFPT permittivity and Born charges with their ground state (20 atoms, 24 k-points, spin-polarised): 6.0 min on 32 vCPUs (AMD EPYC).", "Together these used 21 vCPU-hours."]}}